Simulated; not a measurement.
{"series": "Capture at the levels of Mn_Ti in tetragonal SrTiO₃", "what_changes": "the charge", "about": "These values are gathered from the members' own records, and the series may have further members that aren't given here. A pair of members is compared in the methods that have both. The methods disagree on it if two put it in opposite orders, each by more than any stated margin, and it's otherwise too close to tell if one is within that margin. Signs are counted likewise. A percentage is null where the mean size is within the margin. Agreement between methods doesn't show that they're right.", "quantities": [{"quantity": "the level above the valence band, in eV", "methods_and_checks": ["DFT, in supercells of 120 to 224 sites, with the screened hybrid HSE06, r²SCAN with 1/ε∞ of exact exchange (DD-r²SCAN), the middle-range hybrid HISS and plain r²SCAN. Each has its own band edges and its own curves, along the line between the two charges' minima. A small v is a vacancy. HSE06's levels passed their lab check, missing 55 measured ones, mostly in Si, Ge and GaN, by 0.13 eV on average (10% of the gap), while HISS's and r²SCAN's failed it. HSE06's differences within a host missed by 0.14 eV, nearly their own mean size, its only three in oxides were about 0.4 eV too shallow, and no gate oxide or silicon nitride was checked."], "members": [{"member": "(0/-1)", "note": "Its own record has further notes.", "HSE06": 2.11, "DD-r²SCAN": 2.35, "HISS": 2.22, "r²SCAN": 2.07}, {"member": "(-1/-2)", "note": "Its own record has further notes. It's outside the gap in r²SCAN.", "HSE06": 2.72, "DD-r²SCAN": 2.91, "HISS": 3.03, "r²SCAN": 2.37}], "agreement": {"margin": 0.03, "all methods": {"on_each_member's_sign": {"disagree": 0}, "on_each_pair's_order": {"disagree": 0}}, "DD-r²SCAN against HSE06": {"on_each_member's_sign": {"disagree": 0}, "on_each_pair's_order": {"disagree": 0}, "mean_difference": 0.215, "mean_absolute_difference_as_percent_of_the_mean_size": 8.9, "mean_absolute_difference_in_changes_between_members_as_percent_of_their_mean_size": 8.2}, "HISS against HSE06": {"on_each_member's_sign": {"disagree": 0}, "on_each_pair's_order": {"disagree": 0}, "mean_difference": 0.21, "mean_absolute_difference_as_percent_of_the_mean_size": 8.7, "mean_absolute_difference_in_changes_between_members_as_percent_of_their_mean_size": 32.8}, "r²SCAN against HSE06": {"on_each_member's_sign": {"disagree": 0}, "on_each_pair's_order": {"disagree": 0}, "mean_difference": -0.195, "mean_absolute_difference_as_percent_of_the_mean_size": 8.1, "mean_absolute_difference_in_changes_between_members_as_percent_of_their_mean_size": 50.8}}}, {"quantity": "the mean of the two charges' relaxation energies, in eV", "methods_and_checks": ["DFT, in supercells of 120 to 224 sites, with the screened hybrid HSE06, r²SCAN with 1/ε∞ of exact exchange (DD-r²SCAN), the middle-range hybrid HISS and plain r²SCAN. Each has its own band edges and its own curves, along the line between the two charges' minima. A small v is a vacancy. These missed their lab check: 20 in HSE06, mostly in GaN, were too large by 0.17 eV on average (53% of their mean), as an offset and not a factor, though changes within a host were good to 28%."], "members": [{"member": "(0/-1)", "note": "Its own record has further notes. r²SCAN's rests on an extended curve.", "HSE06": 1.37, "DD-r²SCAN": 1.36, "HISS": 1.49, "r²SCAN": 1.13}, {"member": "(-1/-2)", "note": "Its own record has further notes. HSE06's, DD-r²SCAN's and r²SCAN's rest on an extended curve.", "HSE06": 1.34, "DD-r²SCAN": 1.31, "HISS": 1.49, "r²SCAN": 1.03}], "agreement": {"margin": 0.03, "all methods": {"on_each_member's_sign": {"disagree": 0}, "on_each_pair's_order": {"agree": 0, "disagree": 0}}, "DD-r²SCAN against HSE06": {"on_each_member's_sign": {"disagree": 0}, "on_each_pair's_order": {"agree": 0, "disagree": 0}, "mean_difference": -0.02, "mean_absolute_difference_as_percent_of_the_mean_size": 1.5, "mean_absolute_difference_in_changes_between_members_as_percent_of_their_mean_size": 66.7}, "HISS against HSE06": {"on_each_member's_sign": {"disagree": 0}, "on_each_pair's_order": {"agree": 0, "disagree": 0}, "mean_difference": 0.135, "mean_absolute_difference_as_percent_of_the_mean_size": 10.0, "mean_absolute_difference_in_changes_between_members_as_percent_of_their_mean_size": 100.0}, "r²SCAN against HSE06": {"on_each_member's_sign": {"disagree": 0}, "on_each_pair's_order": {"agree": 0, "disagree": 0}, "mean_difference": -0.275, "mean_absolute_difference_as_percent_of_the_mean_size": 20.3, "mean_absolute_difference_in_changes_between_members_as_percent_of_their_mean_size": 233.3}}}, {"quantity": "the classical barrier to capturing an electron, in eV, where the level is in the gap and the curves give one under 2.5", "methods_and_checks": ["DFT, in supercells of 120 to 224 sites, with the screened hybrid HSE06, r²SCAN with 1/ε∞ of exact exchange (DD-r²SCAN), the middle-range hybrid HISS and plain r²SCAN. Each has its own band edges and its own curves, along the line between the two charges' minima. A small v is a vacancy. These missed their lab check: half of 16 in HSE06 were 0.12 to 2.3 eV where the measured activation energy is under 0.09, so a high one doesn't show that the real capture is slow."], "members": [{"member": "(0/-1)", "note": "Its own record has further notes. HSE06's, HISS's and r²SCAN's rest on an extended curve.", "HSE06": 0.01, "DD-r²SCAN": 0.0, "HISS": 0.01}, {"member": "(-1/-2)", "note": "Its own record has further notes. DD-r²SCAN's rests on an extended curve."}]}, {"quantity": "the classical barrier to capturing a hole, in eV, where the level is in the gap and the curves give one under 2.5", "methods_and_checks": ["DFT, in supercells of 120 to 224 sites, with the screened hybrid HSE06, r²SCAN with 1/ε∞ of exact exchange (DD-r²SCAN), the middle-range hybrid HISS and plain r²SCAN. Each has its own band edges and its own curves, along the line between the two charges' minima. A small v is a vacancy. These missed their lab check: half of 16 in HSE06 were 0.12 to 2.3 eV where the measured activation energy is under 0.09, so a high one doesn't show that the real capture is slow."], "members": [{"member": "(0/-1)", "note": "Its own record has further notes."}, {"member": "(-1/-2)", "note": "Its own record has further notes. HSE06's, DD-r²SCAN's and HISS's rest on an extended curve."}]}]}